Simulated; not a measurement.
{"formula": "YAg3Te3", "space_group": "R-3", "property": "band gap", "method": {"name": "HSE06, without phonons or spin–orbit coupling, but for the values that name the coupling", "program": "dft", "known_error": "In our tests on 80 compounds of Cu or Ag, HSE06 missed the measured gap by 0.35 eV on average, and was usually too narrow."}, "notes": ["The change that spin–orbit coupling makes to the gap is from HSE06 made self-consistent with it."], "values": {"band_gap_eV": 1.77, "gap_type": "direct", "valence_top_at": "Γ", "conduction_bottom_at": "Γ", "least_direct_gap_eV": 1.77, "band_gap_with_spin_orbit_eV": 1.48, "least_direct_gap_with_spin_orbit_eV": 1.48}, "structure": {"cell": {"a": 7.726, "c": 21.998}, "sites": [["Ag", "18f", 0.0058, 0.3626, 0.3693], ["Y", "6c", 0, 0, 0.1677], ["Te", "18f", 0.0007, 0.3187, 0.5734]], "relaxed_in": "r²SCAN+rVV10", "starting_structure": "a calculated one from the Open Quantum Materials Database"}, "ground_state": {"method": "r²SCAN+rVV10", "program": "dft", "energy_above_hull_meV_per_atom": 11, "band_gap_eV": 1.38, "band_gap_with_spin_orbit_eV": 1.13, "magnetic_order": "none"}, "run_times": {"this_property": ["HSE06 single point with band energies (14 atoms, 50 k-points, bands at 3 k-points): 68 s on 16 vCPUs (AMD EPYC).", "HSE06 single point (14 atoms, 16 k-points): 19 s on 16 vCPUs (AMD EPYC).", "HSE06+SOC single point (14 atoms, 16 k-points): 1.7 min on 16 vCPUs (AMD EPYC).", "Together these used 50 vCPU-minutes."]}}